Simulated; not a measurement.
{"formula": "Cu2ZnSnSeS3", "space_group": "P1", "property": "surface energy and band edges", "of": {"face": "(1 0 0)", "terminations": ["half a plane of Cu, with S at 0.64 Å beneath it as cut", "half a plane of Cu, with S at 0.45 Å beneath it as cut"]}, "method": {"name": "r²SCAN on a slab", "program": "dft"}, "notes": ["The cut leaves half of one plane on each side, and a face that ends in a whole plane can have very different values.", "The cut breaks 7.4 Cu–S (2.29 to 2.30 Å), 3.0 Zn–S (2.34 Å) and 1.5 Cu–Se (2.44 Å) bonds per nm², for the two new faces together.", "The slab's two sides differ, so its energy and stress are their means, and any pair of numbers is in the order of the terminations.", "The slab is bare and stoichiometric. A learned potential (PET-OMat) chose its cut.", "The values leave out spin–orbit coupling.", "The remaining notes are on the crystal's structure and ground state.", "r²SCAN puts Cu's and Ag's filled d levels too high, so such a compound's gap is typically 0.6 to 1.1 eV too narrow, and can close."], "caution": "Some of these results are doubtful; see the notes after them.", "values": {"mean_surface_energy_J_per_m2": null, "ionisation_energy_eV": null, "electron_affinity_eV": null}, "structure": {"cell": {"a": 5.484, "b": 5.479, "c": 6.722, "alpha": 114.16, "beta": 114.22, "gamma": 89.84}, "sites": [["Cu", "1a", 0, 0, 0], ["Cu", "1a", 0.2061, 0.736, 0.4715], ["Zn", "1a", 0.4732, 0.5179, 0.9916], ["Sn", "1a", 0.7311, 0.2601, 0.4845], ["Se", "1a", 0.5979, 0.1151, 0.7468], ["S", "1a", 0.1143, 0.6496, 0.7428], ["S", "1a", 0.3364, 0.3847, 0.2277], ["S", "1a", 0.8604, 0.8702, 0.2272]], "relaxed_in": "r²SCAN", "starting_structure": "a calculated one from the Materials Project", "slab": {"atoms": 80, "thickness_A": 24.5, "surface_cell": {"a": 6.71, "b": 10.26, "gamma": 77.3}}}, "ground_state": {"method": "r²SCAN", "program": "dft", "energy_above_hull_meV_per_atom": 13, "magnetic_order": "none"}, "notes_on_the_results": {"notes": ["As cut, the slab seems to have an electric field inside, from a polar cut or from charge that passes between its sides, and it wasn't relaxed. Another termination of this face needn't have one. Such a field tilts a slab's levels, and makes its energy depend on its thickness. So its figures are unreliable, and none is given as a value."], "on_the_method": {"known_error": "None applies, since it gives no value."}}, "run_times": {"this_property": ["The learned potential PET-OMat, first guess at the structure, which DFT may not use (8 atoms): 6 s on 4 vCPUs (AMD EPYC).", "The learned potential PET-OMat, screening and relaxations of candidate slabs, 6 runs (at most 128 atoms): from 36 s (1 face) to 2.7 min (14 faces) on 16 vCPUs, summing to 7.8 min.", "r²SCAN single point, 40 runs: from 20 s (16 atoms, 105 k-points) to 12 min (80 atoms, 54 k-points, cell with vacuum) on 16 vCPUs (AMD EPYC), summing to 98 min.", "r²SCAN single point, 8 runs: from 34 s (8 atoms, 210 k-points) to 42 s (24 atoms, 9 k-points, cell with vacuum) on 4 vCPUs (AMD EPYC), summing to 5.1 min.", "r²SCAN relaxation in a fixed cell, 6 runs (cell with vacuum): from 55 s (24 atoms, 16 k-points, 5 steps) to 2.1 min (40 atoms, 36 k-points, 5 steps) on 16 vCPUs (AMD EPYC), summing to 8.3 min.", "HSE06 single point with band energies (8 atoms, 100 k-points, bands at 2 k-points): 38 s on 16 vCPUs (AMD EPYC).", "r²SCAN single point with band energies, 2 runs (8 atoms, bands at 1 k-point): 22 s (100 k-points) and 32 s (160 k-points) on 4 vCPUs (AMD EPYC).", "HSE06 single point, 2 runs (24 atoms, 9 k-points, cell with vacuum): 9.5 to 9.9 min each on 16 vCPUs (AMD EPYC).", "Together these used 36 vCPU-hours.", "These runs were for 11 cuts of its faces together."]}}